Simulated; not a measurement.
{"formula": "CaH2", "space_group": "Pnma", "property": "point defect", "of": {"defect": "Sr on Ca's site"}, "method": {"name": "DD-RSH-CAM supercell at one k-point, with the atoms held where r²SCAN left them after a search in PBEsol, and corrected for its size", "program": "VASP 6.6.1, with our DFT code for the band gap and the permittivities, and pydefect 0.10.1 for the correction"}, "notes": ["Charges from +2 to −2 were calculated, in a supercell of 72 atoms whose images lie 9.6 Å apart. There, at one mean-value k-point, away from Γ, VASP relaxed 17 defect structures with PBEsol, and then, with r²SCAN, the best at each charge that the defect held. A relaxation stops, often at its first step in the second functional, once it is predicted to gain under 4 meV more in the first or 8 meV in the second, and that gain is counted. One that runs out of steps may have up to 50 meV left. The size correction (after Kumagai and Oba) uses a static permittivity of 10.5 to 11.1 by axis.", "VASP then ran DD-RSH-CAM on four of the defect's structures and on the perfect cell, with the atoms held. Those are the states that were stable in r²SCAN or might become so, and the hybrid hasn't tested any other charge. The valence-band top is the perfect cell's highest level, moved by r²SCAN's step from its k-point to the true top, and the gap of 5.0 eV is DD-RSH-CAM's by our DFT code. DD-RSH-CAM's share of exact exchange falls from 100% at short range to 24% at long range, which is the inverse of the crystal's electronic permittivity, and is half way between at 0.4 Å.", "An electron that might trap itself beside it wasn't sought. This Sr has no valence electron left to give once the defect's charge is 0, so at +2 the further holes are on the host's atoms. Only the nearest neighbours are listed, so longer bonds may be left out.", "The remaining notes are on the crystal's structure and ground state.", "The gap in r²SCAN is typically 20 to 30% too narrow, by our tests."], "caution": "The crystal's structure or ground state is in some doubt; see the notes after the results.", "structure": {"cell": {"a": 5.888, "b": 3.555, "c": 6.759}, "sites": [["Ca", "4c", 0.2392, 0.25, 0.1111], ["H", "4c", 0.3557, 0.25, 0.4278], ["H", "4c", 0.4737, 0.25, 0.8238]], "relaxed_in": "r²SCAN", "starting_structure": "a measured one from the Crystallography Open Database"}, "values": {"host_band_gap_eV": 5.02, "stable_charges": [2, 0], "transition_levels": [{"charges": "+2/0", "above_valence_band_eV": 1.51, "below_conduction_band_eV": 3.52}]}, "ground_state": {"method": "r²SCAN", "program": "our DFT code", "energy_above_hull_meV_per_atom": 0, "magnetic_order": "none"}, "notes_on_the_results": {"notes": ["As the Fermi level rises through the gap, the defect's charge goes from +2 to 0. (+2/0) lies 1.51 eV above the valence-band top and 3.52 eV below the conduction-band bottom. It takes more than one electron at once (negative U), and there the charge +1 lies 0.85 eV higher. No negative state was found to be stable in the gap.", "Counting from the valence-band top, the study from r²SCAN's energies, in HSE06's gap of 4.1 eV, has (+2/0) at 0.92 eV. That puts (+2/0) 3.14 eV below HSE06's conduction-band bottom.", "At a charge of 0, it has 9 H at 2.34 to 2.64 Å, where Ca had 9 H at 2.24 to 2.61 Å. At a charge of +2, it has 9 H at 2.32 to 2.81 Å, where Ca had 9 H at 2.24 to 2.61 Å (of which 1 H is now 3.20 Å away), and one H atom has moved 2.9 Å off its site, and two H have formed a bond of 0.86 Å.", "The remaining notes are on the crystal's structure and ground state.", "Only estimates put some other structures of this formula higher, so one may still be lower. They rest partly on a stored DFT result in VASP's r²SCAN, shifted by a fit to the scale of our DFT code's r²SCAN, and partly on a structure that a learned potential relaxed, and DFT didn't."], "on_the_method": {"known_error": "This sort of defect wasn't checked systematically, but donors' levels deeper than 0.1 eV were 0.4 eV from measured ones on average, and anion vacancies' 0.2 eV."}}, "run_times": {"this_property": ["Our DFT code, r²SCAN DFPT permittivity and Born charges with their ground state (12 atoms, 60 k-points, further k-points of its own for the field's response): 8 s on 16 vCPUs (AMD EPYC).", "Our DFT code, RPA@r²SCAN dielectric matrix at one q-point with its ground state (12 atoms, 4 k-points, 1,270 empty bands, 150 eV screening cutoff): 17 s on 16 vCPUs (AMD EPYC).", "Our DFT code, DD-RSH-CAM single point (12 atoms, 54 k-points): 16 s on 16 vCPUs (AMD EPYC).", "Our DFT code, DD-RSH-CAM's screened stand-in single point with band energies (12 atoms, 54 k-points, bands at 5 k-points): 43 s on 16 vCPUs (AMD EPYC).", "Our DFT code, r²SCAN single point (12 atoms, 60 k-points): 5 s on 4 vCPUs (AMD EPYC).", "Our DFT code, HSE06 single point with band energies (12 atoms, 54 k-points, bands at 5 k-points): 27 s on 16 vCPUs (AMD EPYC).", "Our DFT code, r²SCAN single point with band energies (12 atoms, 160 k-points, bands at 4 k-points): 8 s on 4 vCPUs (AMD EPYC).", "Our DFT code, r²SCAN DFPT Γ-point phonons, permittivity and Born charges with their ground state (12 atoms, 60 k-points, further k-points of its own for the field's response): 12 s on 16 vCPUs (AMD EPYC).", "pydefect, finite-size charge corrections, 40 runs: 2 to 7 s each on 4 vCPUs (AMD EPYC), summing to 2.0 min.", "Its runs, timed or not, include those on the perfect crystal, and the semilocal search for the defect's structures."]}}